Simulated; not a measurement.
{"formula": "SrCa2AsN", "space_group": "P4/mmm", "property": "spin–orbit splittings at the band edges", "method": {"name": "r²SCAN with spin–orbit coupling", "program": "dft", "known_error": "In our tests on 11 semiconductors with no atom heavier than tellurium, r²SCAN's split-off energies were typically 5% under the measured ones (in Carrier and Wei, arXiv:cond-mat/0403409), while its gaps are usually too narrow, and its spin splittings have had only one test against measurement (Sakano et al., arXiv:1205.3005)."}, "notes": ["The bands, and so the gap, were made self-consistent with spin–orbit coupling, with no atom moved.", "The crystal has an inversion, which with time reversal keeps every level twofold, so no band's spins are split."], "structure": {"cell": {"a": 4.767, "c": 5.061}, "sites": [["Sr", "1a", 0, 0, 0], ["Ca", "2e", 0, 0.5, 0.5], ["As", "1c", 0.5, 0.5, 0], ["N", "1b", 0, 0, 0.5]], "relaxed_in": "r²SCAN", "starting_structure": "a calculated one from the Alexandria database"}, "values": {"r²SCAN_gap_without_the_coupling_eV": 0.66, "r²SCAN_gap_with_the_coupling_eV": 0.65, "valence_top_at": "Γ", "conduction_bottom_at": "Γ", "valence_split_off_energy_eV": 0.13, "valence_spin_splitting_meV": 0, "valence_spin_splitting_coefficient_α_eV_Å": 0, "conduction_spin_splitting_meV": 0, "conduction_spin_splitting_coefficient_α_eV_Å": 0}, "ground_state": {"method": "r²SCAN", "program": "dft", "energy_above_hull_meV_per_atom": 32, "magnetic_order": "none"}, "notes_on_the_results": {"notes": ["Without the coupling, the valence edge at Γ has three levels within 178 meV. With it, the second pair of levels there lies 142 meV lower than the first, and the third 245 meV lower. That fits one threefold level which the crystal field has split, with a split-off energy of 126 meV, though the levels' orbitals weren't examined.", "Without the coupling, the conduction edge isn't a threefold level that lies clear of the other bands, so it gets no split-off energy.", "The remaining notes are on the crystal's structure and ground state.", "At its size, the gap in r²SCAN is typically 20 to 40% too narrow, by our tests, and can be under half the real one."]}, "run_times": {"this_property": ["r²SCAN+SOC single point with band energies (5 atoms, 128 k-points, with a search for the band edges over many further k-points): 9 s on 16 vCPUs (AMD EPYC)."]}}